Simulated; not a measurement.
{"formula": "Cs2NaCo(CN)6", "space_group": "P2_1/c", "property": "large polarons", "method": {"name": "r²SCAN, by Fröhlich's model and Feynman's solution of it, from the band masses, the Born charges and the vibrations at Γ", "program": "dft", "known_error": "In our tests on six simple semiconductors and halides, the electrons' coupling lay within 20% of the value that follows from measurements in five (listed by Devreese, arXiv:cond-mat/0004497) and was half of it in CuCl (whose measured phonon we took from memory), and holes, edges of d or f bands and compounds of Pb, Bi or Po weren't tested."}, "notes": ["Masses are in electron masses, at the polar phonons' energy from each band edge, and α is the Fröhlich coupling. The model leaves out short-range forces, which can trap a carrier whatever its α.", "Here k is in the reciprocal vectors of the cell that is given.", "The remaining notes are on the crystal's structure and ground state.", "The gap in r²SCAN is typically 20 to 30% too narrow, by our tests.", "r²SCAN puts the magnetic metals Cr, Fe and Co too low in energy beside many of their compounds, so this crystal's energy above the hull may be too high."], "structure": {"cell": {"a": 7.474, "b": 7.702, "c": 13.078, "beta": 124.71}, "sites": [["Cs", "4e", 0.2366, 0.0492, 0.75], ["Na", "2a", 0, 0, 0], ["Co", "2d", 0.5, 0, 0.5], ["C", "4e", 0.2778, 0.1418, 0.479], ["C", "4e", 0.3338, 0.6976, 0.9757], ["C", "4e", 0.3737, 0.0084, 0.3288], ["N", "4e", 0.1388, 0.2295, 0.465], ["N", "4e", 0.2299, 0.6796, 0.4593], ["N", "4e", 0.2956, 0.0158, 0.2225]], "relaxed_in": "r²SCAN", "starting_structure": "a calculated one from the Materials Project"}, "values": {"electron_frohlich_coupling": null, "electron_polaron_binding_meV": null, "electron_polaron_mass_m_e": null, "hole_frohlich_coupling": null, "hole_polaron_binding_meV": null, "hole_polaron_mass_m_e": null, "mean_longitudinal_polar_phonon_meV": 16}, "ground_state": {"method": "r²SCAN", "program": "dft", "energy_above_hull_meV_per_atom": 27, "magnetic_order": "none"}, "notes_on_the_results": {"notes": ["ε∞ is 2.47 and ε₀ is 5.53, and 1/ε∞ − 1/ε₀, as a mean over directions, is 0.223. The longitudinal polar modes that screen most lie between 10 and 27 meV.", "Electrons, at the zone-boundary point k = (0.5, 0.5, −0.5): the conductivity mass is 9.1, and α uses ⟨√m⟩² = 9.1, over 2 bands. Summed over the polar modes, α is 20.54, and with a mean phonon of 16 meV the length √(ħ/2mω) is 5.1 Å. The polaron is bound by 773 meV, and its mass is 31000. The bands' mixing, which is left out, would make the polaron heavier. The polaron's binding and mass are unsure, since so strongly coupled a carrier may well trap itself and hop, which a large polaron's model doesn't describe. None of these numbers for the electrons counts as a value, since in r²SCAN another valley at Γ, or a flat stretch of the band, lies within 0.05 eV of their edge, and the model leaves that out.", "Holes, at the zone-boundary point k = (0.5, 0.5, −0.5): the conductivity mass is 6.4, and α uses ⟨√m⟩² = 6.6, over 4 bands. Summed over the polar modes, α is 17.56, and with a mean phonon of 16 meV the length √(ħ/2mω) is 5.9 Å. The polaron is bound by 577 meV, and its mass is 12000. The bands' mixing, which is left out, would make the polaron heavier. By direction and band, the masses run from about 3.3 to 15 or more, so one mass stands for them only roughly. The polaron's binding and mass are unsure, since so strongly coupled a carrier may well trap itself and hop, which a large polaron's model doesn't describe. None of these numbers for the holes counts as a value, since in r²SCAN another valley at Γ, or a flat stretch of the band, lies within 0.05 eV of their edge, and the model leaves that out."]}, "run_times": {"this_property": ["r²SCAN DFPT Γ-point phonons, permittivity and Born charges with their ground state (32 atoms, 18 k-points, further k-points of its own for the field's response): 2.4 min on 16 vCPUs (Intel Xeon).", "r²SCAN single point with band energies, 6 runs (32 atoms, 18 k-points): from 8 s (bands at 5 k-points) to 43 s (bands at 105 k-points) on 16 vCPUs (Intel Xeon), summing to 1.7 min.", "Together these used 66 vCPU-minutes."]}}